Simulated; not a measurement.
{"formula": "NaAgTiCl6", "space_group": "P312", "property": "band gap", "method": {"name": "HSE06, without phonons or spin–orbit coupling, but for the values that name the coupling", "program": "dft", "known_error": "In our tests on nine compounds of Cu with an early transition metal, HSE06 was usually too wide, by 0.3 eV on average, and in two such oxides of Ag it was within 0.25."}, "notes": ["HSE06's band edges were sought on its k-mesh, at points where the ground state's bands lie at or near their edges, and where its own levels pointed to a narrower gap. So a place that symmetry doesn't fix is usually taken from those bands, and is only rough.", "Coordinates of k are in the reciprocal axes of the conventional cell."], "values": {"band_gap_eV": 2.3, "gap_type": "indirect", "valence_top_at": "near k = (0, 0, 0.43)", "conduction_bottom_at": "L", "least_direct_gap_eV": 2.4, "least_direct_gap_at": "near k = (0, 0, 0.4)", "band_gap_with_spin_orbit_eV": 2.26}, "structure": {"cell": {"a": 6.545, "c": 5.843}, "sites": [["Na", "1a", 0, 0, 0], ["Ag", "1d", "1/3", "2/3", 0.5], ["Ti", "1f", "2/3", "1/3", 0.5], ["Cl", "6l", 0.3744, 0.0401, 0.7344]], "relaxed_in": "r²SCAN+rVV10", "starting_structure": "a calculated one from the Alexandria database"}, "ground_state": {"method": "r²SCAN+rVV10", "program": "dft", "energy_above_hull_meV_per_atom": 31, "band_gap_eV": 1.21, "magnetic_order": "none"}, "notes_on_the_results": {"notes": ["The gap with spin–orbit coupling is HSE06's, less the 0.04 eV that the coupling takes from the gap in r²SCAN on this structure."]}, "run_times": {"this_property": ["HSE06 single point with band energies (9 atoms, 80 k-points, bands at 7 k-points): 49 s on 16 vCPUs (Intel Xeon).", "r²SCAN single point, 2 runs (9 atoms): 8 s (4×4×4 k-mesh) and 23 s (252 k-points) on 4 vCPUs (Intel Xeon).", "r²SCAN single point with band energies, 3 runs (9 atoms, 4×4×4 k-mesh): from 9 s (bands at 21 k-points) to 32 s (bands at 76 k-points) on 4 vCPUs, summing to 63 s.", "r²SCAN+SOC single point with band energies (9 atoms, 4×4×4 k-mesh, with a search for the band edges over many further k-points): 27 s on 16 vCPUs (Intel Xeon).", "Together these used 27 vCPU-minutes.", "Of these, the runs added for a study of the band edges with spin–orbit coupling (methods run: r²SCAN, r²SCAN+SOC) used 13 vCPU-minutes.", "A calculation may also rest on runs that weren't added for it."]}}